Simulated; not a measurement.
{"material": "amorphous SnSrO₃ on GaN", "family": "amorphous insulators on GaN and silicon carbide", "design": {"channel": "GaN", "host": "Sr", "guest": "Sn", "share": 0.5, "nitrogen": 0}, "what": "one periodic stack of amorphous SnSrO₃ and GaN(0001), with two interfaces", "formula": "Ga120Sn22Sr22H18N120O75", "method": "Quenched from the melt with the learned potential PET-MAD, and partly relaxed in r²SCAN with the channel's inner planes held. The barriers use this stack's line-up, HSE06 edges for the channel, and dielectric-dependent PBE0 edges for the vibrating glass. The channel is two mirrored halves, whose backs are capped with hydrogen and face each other across a gap.", "check_against_measurements": {"summary": "Barriers for holes were compared with 18 photoemission values from three groups, mostly of simple oxides on GaN. A change of insulator within one group's values was 0.63 eV off, against 1.03 eV for predicting no change, but among the metal oxides alone it was hardly better than predicting no change. Barriers for electrons failed the same check (1.6 eV off, no better than no change), and oxynitrides, the interface's own dipole and the other properties are unchecked.", "properties": {"barrier for holes": {"bar": "missed, with an error in a change of 0.63 eV, where 0.5 was allowed and predicting no change gives 1.03", "least_change_taken_as_resolved": "0.65 eV"}}, "failed": {"barrier for electrons": "an error in a change of 1.63 eV, against a bar of 0.50 and 1.60 for predicting no change"}}, "known_limit": "Against 12 measured cases on GaN and SiC, ten of this method's conduction edges were within about 0.8 eV, as often high as low. MgO's was about 3 eV too low, and that of an oxide of Al and Ti 1.5 eV too high. So a change in the barrier for electrons between insulators was no better than predicting none.", "caveats": ["By our own rule, a cell is partly crystallised if its cations' strongest Bragg peak is over half a perfect crystal's. Glassy ones have 0.15 to 0.4 of it, and some lie between.", "The hybrid's gaps of these glasses can miss those of real films by about 2 eV either way. Silica's is 9.9 eV against a measured 8.9 (Afanas'ev and Stesmans, 2000), and MgO's barriers on GaN are 2.3 eV for holes and 0.1 for electrons, against a measured 1.2 and 2.8 (Supardan and colleagues, 2019)."], "quench_ps": 13.8, "partly_crystallised": false, "strongest_bragg_peak_of_the_cations": 0.174, "barriers_ev": {"electrons": 0.18, "holes": 0.919}, "r2scan_gap_at_one_k_point_ev": 2.208, "largest_force_left_ev_angstrom": 0.578, "structure_from_learned_potential": {"lattice_angstrom": [[9.567, 5.524, 0.0], [-9.567, 5.524, 0.0], [0.0, 0.0, 48.875]], "sites_fractional": [["Ga", 0.0031, 0.5039, 0.5751], ["Ga", 0.1694, 0.837, 0.574], ["Ga", 0.0014, 0.0208, 0.5695], ["Ga", 0.151, 0.3174, 0.5721], ["Ga", 0.3292, 0.6649, 0.5766], ["Ga", 0.3308, 0.1633, 0.5744], ["Ga", 0.4993, 0.4982, 0.575], ["Ga", 0.6647, 0.8374, 0.5733], ["Ga", 0.5043, 0.0023, 0.5727], ["Ga", 0.6706, 0.3337, 0.5779], ["Ga", 0.8356, 0.6733, 0.5748], ["Ga", 0.8523, 0.1717, 0.5726], ["N", 0.1681, 0.6704, 0.5611], ["N", 0.3363, 0.0011, 0.5604], ["N", 0.1741, 0.1701, 0.5575], ["N", 0.3264, 0.494, 0.5639], ["N", 0.4955, 0.8289, 0.561], ["N", 0.5023, 0.3324, 0.5625], ["N", 0.665, 0.6678, 0.5616], ["N", 0.827, 0.9976, 0.5585], ["N", 0.6776, 0.1701, 0.5626], ["N", 0.8341, 0.505, 0.5625], ["N", 0.0024, 0.8449, 0.5626], ["N", 0.0019, 0.3418, 0.5586], ["Ga", 0.167, 0.6666, 0.5214], ["Ga", 0.3334, 0.0002, 0.5209], ["Ga", 0.1688, 0.1677, 0.519], ["Ga", 0.3325, 0.4997, 0.522], ["Ga", 0.4987, 0.8322, 0.5211], ["Ga", 0.5007, 0.333, 0.5221], ["Ga", 0.6666, 0.6666, 0.5214], ["Ga", 0.8315, 0.9995, 0.5193], ["Ga", 0.6685, 0.1681, 0.5217], ["Ga", 0.8331, 0.4998, 0.5221], ["Ga", 0.0005, 0.8341, 0.5213], ["Ga", 0.0001, 0.3349, 0.5197], ["N", 0.0, 0.5, 0.5078], ["N", 0.1667, 0.8333, 0.5078], ["N", 0.0, 0.0, 0.5078], ["N", 0.1667, 0.3333, 0.5078], ["N", 0.3333, 0.6667, 0.5078], ["N", 0.3333, 0.1667, 0.5078], ["N", 0.5, 0.5, 0.5078], ["N", 0.6667, 0.8333, 0.5078], ["N", 0.5, 0.0, 0.5078], ["N", 0.6667, 0.3333, 0.5078], ["N", 0.8333, 0.6667, 0.5078], ["N", 0.8333, 0.1667, 0.5078], ["Ga", 0.0, 0.5, 0.4678], ["Ga", 0.1667, 0.8333, 0.4678], ["Ga", 0.0, 0.0, 0.4678], ["Ga", 0.1667, 0.3333, 0.4678], ["Ga", 0.3333, 0.6667, 0.4678], ["Ga", 0.3333, 0.1667, 0.4678], ["Ga", 0.5, 0.5, 0.4678], ["Ga", 0.6667, 0.8333, 0.4678], ["Ga", 0.5, 0.0, 0.4678], ["Ga", 0.6667, 0.3333, 0.4678], ["Ga", 0.8333, 0.6667, 0.4678], ["Ga", 0.8333, 0.1667, 0.4678], ["N", 0.1667, 0.6667, 0.4547], ["N", 0.3333, 1.0, 0.4547], ["N", 0.1667, 0.1667, 0.4547], ["N", 0.3333, 0.5, 0.4547], ["N", 0.5, 0.8333, 0.4547], ["N", 0.5, 0.3333, 0.4547], ["N", 0.6667, 0.6667, 0.4547], ["N", 0.8333, 1.0, 0.4547], ["N", 0.6667, 0.1667, 0.4547], ["N", 0.8333, 0.5, 0.4547], ["N", 0.0, 0.8333, 0.4547], ["N", 1.0, 0.3333, 0.4547], ["Ga", 0.1667, 0.6667, 0.4147], ["Ga", 0.3333, 1.0, 0.4147], ["Ga", 0.1667, 0.1667, 0.4147], ["Ga", 0.3333, 0.5, 0.4147], ["Ga", 0.5, 0.8333, 0.4147], ["Ga", 0.5, 0.3333, 0.4147], ["Ga", 0.6667, 0.6667, 0.4147], ["Ga", 0.8333, 1.0, 0.4147], ["Ga", 0.6667, 0.1667, 0.4147], ["Ga", 0.8333, 0.5, 0.4147], ["Ga", 0.0, 0.8333, 0.4147], ["Ga", 1.0, 0.3333, 0.4147], ["N", 0.0, 0.5, 0.4016], ["N", 0.1667, 0.8333, 0.4016], ["N", 0.0, 0.0, 0.4016], ["N", 0.1667, 0.3333, 0.4016], ["N", 0.3333, 0.6667, 0.4016], ["N", 0.3333, 0.1667, 0.4016], ["N", 0.5, 0.5, 0.4016], ["N", 0.6667, 0.8333, 0.4016], ["N", 0.5, 0.0, 0.4016], ["N", 0.6667, 0.3333, 0.4016], ["N", 0.8333, 0.6667, 0.4016], ["N", 0.8333, 0.1667, 0.4016], ["Ga", 0.0, 0.5, 0.3615], ["Ga", 0.1667, 0.8333, 0.3615], ["Ga", 0.0, 0.0, 0.3615], ["Ga", 0.1667, 0.3333, 0.3615], ["Ga", 0.3333, 0.6667, 0.3615], ["Ga", 0.3333, 0.1667, 0.3615], ["Ga", 0.5, 0.5, 0.3615], ["Ga", 0.6667, 0.8333, 0.3615], ["Ga", 0.5, 0.0, 0.3615], ["Ga", 0.6667, 0.3333, 0.3615], ["Ga", 0.8333, 0.6667, 0.3615], ["Ga", 0.8333, 0.1667, 0.3615], ["N", 0.1667, 0.6667, 0.3484], ["N", 0.3333, 1.0, 0.3484], ["N", 0.1667, 0.1667, 0.3484], ["N", 0.3333, 0.5, 0.3484], ["N", 0.5, 0.8333, 0.3484], ["N", 0.5, 0.3333, 0.3484], ["N", 0.6667, 0.6667, 0.3484], ["N", 0.8333, 1.0, 0.3484], ["N", 0.6667, 0.1667, 0.3484], ["N", 0.8333, 0.5, 0.3484], ["N", 0.0, 0.8333, 0.3484], ["N", 1.0, 0.3333, 0.3484], ["H", 0.3333, 1.0, 0.3275], ["H", 0.1667, 0.1667, 0.3275], ["H", 0.3333, 0.5, 0.3275], ["H", 0.5, 0.8333, 0.3275], ["H", 0.6667, 0.6667, 0.3275], ["H", 0.6667, 0.1667, 0.3275], ["H", 0.8333, 0.5, 0.3275], ["H", 0.0, 0.8333, 0.3275], ["H", 1.0, 0.3333, 0.3275], ["Ga", 0.0059, 0.4998, 0.9988], ["Ga", 0.1605, 0.8266, 1.0], ["Ga", 0.9959, 0.9974, 0.0001], ["Ga", 0.1725, 0.3324, 0.9979], ["Ga", 0.3323, 0.6646, 0.9992], ["Ga", 0.3269, 0.1637, 0.0006], ["Ga", 0.5193, 0.5102, 0.0018], ["Ga", 0.6653, 0.8379, 0.0009], ["Ga", 0.4976, 0.0006, 0.0008], ["Ga", 0.6622, 0.33, 0.9992], ["Ga", 0.8092, 0.6535, 0.001], ["Ga", 0.832, 0.1668, 0.999], ["N", 0.1678, 0.6646, 0.0135], ["N", 0.3285, 0.9971, 0.0131], ["N", 0.1618, 0.1629, 0.0136], ["N", 0.3408, 0.5012, 0.0117], ["N", 0.4962, 0.8333, 0.0128], ["N", 0.4961, 0.3305, 0.0131], ["N", 0.6659, 0.68, 0.017], ["N", 0.8323, 0.002, 0.0133], ["N", 0.6653, 0.1658, 0.0133], ["N", 0.8339, 0.4968, 0.0119], ["N", 0.9889, 0.8241, 0.0114], ["N", 0.0032, 0.3317, 0.0117], ["Ga", 0.1669, 0.6662, 0.053], ["Ga", 0.3328, 0.9997, 0.053], ["Ga", 0.166, 0.1666, 0.053], ["Ga", 0.3342, 0.5001, 0.0523], ["Ga", 0.4994, 0.8329, 0.0529], ["Ga", 0.4995, 0.3325, 0.0531], ["Ga", 0.6668, 0.6685, 0.0552], ["Ga", 0.8332, 0.0003, 0.053], ["Ga", 0.667, 0.1667, 0.0529], ["Ga", 0.834, 0.4992, 0.0524], ["Ga", 0.9983, 0.8322, 0.0524], ["Ga", 0.0006, 0.3328, 0.0521], ["N", 0.0, 0.5, 0.0662], ["N", 0.1667, 0.8333, 0.0662], ["N", 0.0, 0.0, 0.0662], ["N", 0.1667, 0.3333, 0.0662], ["N", 0.3333, 0.6667, 0.0662], ["N", 0.3333, 0.1667, 0.0662], ["N", 0.5, 0.5, 0.0662], ["N", 0.6667, 0.8333, 0.0662], ["N", 0.5, 0.0, 0.0662], ["N", 0.6667, 0.3333, 0.0662], ["N", 0.8333, 0.6667, 0.0662], ["N", 0.8333, 0.1667, 0.0662], ["Ga", 0.0, 0.5, 0.1063], ["Ga", 0.1667, 0.8333, 0.1063], ["Ga", 0.0, 0.0, 0.1063], ["Ga", 0.1667, 0.3333, 0.1063], ["Ga", 0.3333, 0.6667, 0.1063], ["Ga", 0.3333, 0.1667, 0.1063], ["Ga", 0.5, 0.5, 0.1063], ["Ga", 0.6667, 0.8333, 0.1063], ["Ga", 0.5, 0.0, 0.1063], ["Ga", 0.6667, 0.3333, 0.1063], ["Ga", 0.8333, 0.6667, 0.1063], ["Ga", 0.8333, 0.1667, 0.1063], ["N", 0.1667, 0.6667, 0.1194], ["N", 0.3333, 1.0, 0.1194], ["N", 0.1667, 0.1667, 0.1194], ["N", 0.3333, 0.5, 0.1194], ["N", 0.5, 0.8333, 0.1194], ["N", 0.5, 0.3333, 0.1194], ["N", 0.6667, 0.6667, 0.1194], ["N", 0.8333, 1.0, 0.1194], ["N", 0.6667, 0.1667, 0.1194], ["N", 0.8333, 0.5, 0.1194], ["N", 0.0, 0.8333, 0.1194], ["N", 1.0, 0.3333, 0.1194], ["Ga", 0.1667, 0.6667, 0.1594], ["Ga", 0.3333, 1.0, 0.1594], ["Ga", 0.1667, 0.1667, 0.1594], ["Ga", 0.3333, 0.5, 0.1594], ["Ga", 0.5, 0.8333, 0.1594], ["Ga", 0.5, 0.3333, 0.1594], ["Ga", 0.6667, 0.6667, 0.1594], ["Ga", 0.8333, 1.0, 0.1594], ["Ga", 0.6667, 0.1667, 0.1594], ["Ga", 0.8333, 0.5, 0.1594], ["Ga", 0.0, 0.8333, 0.1594], ["Ga", 1.0, 0.3333, 0.1594], ["N", 0.0, 0.5, 0.1725], ["N", 0.1667, 0.8333, 0.1725], ["N", 0.0, 0.0, 0.1725], ["N", 0.1667, 0.3333, 0.1725], ["N", 0.3333, 0.6667, 0.1725], ["N", 0.3333, 0.1667, 0.1725], ["N", 0.5, 0.5, 0.1725], ["N", 0.6667, 0.8333, 0.1725], ["N", 0.5, 0.0, 0.1725], ["N", 0.6667, 0.3333, 0.1725], ["N", 0.8333, 0.6667, 0.1725], ["N", 0.8333, 0.1667, 0.1725], ["Ga", 0.0, 0.5, 0.2126], ["Ga", 0.1667, 0.8333, 0.2126], ["Ga", 0.0, 0.0, 0.2126], ["Ga", 0.1667, 0.3333, 0.2126], ["Ga", 0.3333, 0.6667, 0.2126], ["Ga", 0.3333, 0.1667, 0.2126], ["Ga", 0.5, 0.5, 0.2126], ["Ga", 0.6667, 0.8333, 0.2126], ["Ga", 0.5, 0.0, 0.2126], ["Ga", 0.6667, 0.3333, 0.2126], ["Ga", 0.8333, 0.6667, 0.2126], ["Ga", 0.8333, 0.1667, 0.2126], ["N", 0.1667, 0.6667, 0.2257], ["N", 0.3333, 1.0, 0.2257], ["N", 0.1667, 0.1667, 0.2257], ["N", 0.3333, 0.5, 0.2257], ["N", 0.5, 0.8333, 0.2257], ["N", 0.5, 0.3333, 0.2257], ["N", 0.6667, 0.6667, 0.2257], ["N", 0.8333, 1.0, 0.2257], ["N", 0.6667, 0.1667, 0.2257], ["N", 0.8333, 0.5, 0.2257], ["N", 0.0, 0.8333, 0.2257], ["N", 1.0, 0.3333, 0.2257], ["H", 0.3333, 1.0, 0.2465], ["H", 0.1667, 0.1667, 0.2465], ["H", 0.3333, 0.5, 0.2465], ["H", 0.5, 0.8333, 0.2465], ["H", 0.6667, 0.6667, 0.2465], ["H", 0.6667, 0.1667, 0.2465], ["H", 0.8333, 0.5, 0.2465], ["H", 0.0, 0.8333, 0.2465], ["H", 1.0, 0.3333, 0.2465], ["O", 0.8962, 0.3176, 0.663], ["O", 0.8412, 0.6985, 0.6131], ["Sr", 0.0852, 0.3605, 0.7475], ["Sn", 0.9677, 0.1567, 0.8003], ["O", 0.2519, 0.9742, 0.8647], ["Sr", 0.4038, 0.3354, 0.7713], ["O", 0.328, 0.8274, 0.9208], ["O", 0.5336, 0.5263, 0.811], ["Sn", 0.4967, 0.823, 0.9387], ["O", 0.157, 0.1959, 0.7863], ["O", 0.7307, 0.2442, 0.8242], ["O", 0.9807, 0.1379, 0.9153], ["Sn", 0.1066, 0.4875, 0.8256], ["O", 0.8014, 0.1397, 0.9618], ["Sn", 0.796, 0.3167, 0.6976], ["O", 0.3465, 0.5197, 0.7645], ["Sn", 0.5001, 0.3922, 0.8421], ["O", 0.6422, 0.303, 0.9621], ["Sr", 0.4942, 0.3964, 0.9384], ["O", 0.6091, 0.2923, 0.6787], ["Sr", 0.0452, 0.6673, 0.7251], ["O", 0.5571, 0.9937, 0.8601], ["O", 0.0579, 0.3446, 0.8562], ["O", 0.8881, 0.7897, 0.7324], ["O", 0.0042, 0.1691, 0.5977], ["O", 0.3028, 0.142, 0.9628], ["O", 0.809, 0.8584, 0.9061], ["Sn", 0.3502, 0.9402, 0.7713], ["O", 0.7092, 0.7815, 0.7902], ["O", 0.6627, 0.5533, 0.9735], ["O", 0.2156, 0.5299, 0.9029], ["O", 0.6866, 0.098, 0.6991], ["Sr", 0.4543, 0.2971, 0.6388], ["O", 0.7812, 0.3142, 0.9118], ["Sr", 0.735, 0.3613, 0.7808], ["Sn", 0.4001, 0.6627, 0.7364], ["Sn", 0.166, 0.6205, 0.9327], ["O", 0.297, 0.5764, 0.8425], ["O", 0.3373, 0.6671, 0.9607], ["O", 0.941, 0.0549, 0.8333], ["Sn", 0.6692, 0.6947, 0.6279], ["O", 0.1751, 0.0154, 0.9161], ["Sr", 0.7952, 0.0442, 0.8702], ["O", 0.4992, 0.9971, 0.6099], ["O", 0.5249, 0.2508, 0.8663], ["O", 0.3873, 0.944, 0.6634], ["Sn", 0.7317, 0.6857, 0.7581], ["Sn", 0.3373, 0.1493, 0.8865], ["O", 0.216, 0.3349, 0.9617], ["Sn", 0.5333, 0.1127, 0.8334], ["Sr", 0.1228, 0.405, 0.6418], ["Sr", 0.0849, 0.0134, 0.7504], ["O", 0.0616, 0.0032, 0.6755], ["O", 0.6868, 0.7775, 0.853], ["Sn", 0.2506, 0.4176, 0.8754], ["Sn", 0.8246, 0.9895, 0.9376], ["O", 0.955, 0.8044, 0.8327], ["O", 0.9977, 0.35, 0.7958], ["Sn", 0.6367, 0.6791, 0.8896], ["Sr", 0.6385, 0.5132, 0.7004], ["O", 0.8513, 0.6287, 0.7879], ["Sn", 0.1761, 0.1908, 0.6926], ["Sr", 0.8174, 0.4024, 0.8674], ["O", 0.2859, 0.2653, 0.8551], ["Sr", 0.6565, 0.1253, 0.647], ["Sr", 0.8352, 0.5243, 0.9388], ["Sn", 0.039, 0.7174, 0.808], ["O", 0.8842, 0.0747, 0.7654], ["O", 0.4587, 0.1366, 0.9188], ["O", 0.7013, 0.7061, 0.6667], ["Sr", 0.3434, 0.7904, 0.8718], ["O", 0.603, 0.7216, 0.728], ["O", 0.4528, 0.8352, 0.7581], ["O", 0.0137, 0.4809, 0.611], ["O", 0.2895, 0.2881, 0.9076], ["Sr", 0.4265, 0.0726, 0.707], ["O", 0.163, 0.8158, 0.9627], ["Sn", 0.7445, 0.6884, 0.8233], ["O", 0.4658, 0.5053, 0.8724], ["O", 0.8648, 0.5271, 0.6925], ["O", 0.1629, 0.9041, 0.7896], ["O", 0.2214, 0.5883, 0.7175], ["O", 0.33, 0.6735, 0.6152], ["O", 0.2786, 0.1424, 0.6099], ["O", 0.1579, 0.6385, 0.7938], ["O", 0.7133, 0.5247, 0.8463], ["O", 0.9871, 0.0096, 0.9622], ["O", 0.3098, 0.2077, 0.7211], ["O", 0.4565, 0.2304, 0.8137], ["Sr", 0.1668, 0.0587, 0.8262], ["O", 0.1647, 0.8287, 0.6123], ["Sn", 0.1454, 0.1676, 0.9375], ["Sr", 0.8602, 0.5063, 0.6407], ["O", 0.5156, 0.5167, 0.6134], ["O", 0.2367, 0.899, 0.7368], ["O", 0.6899, 0.8643, 0.6111], ["O", 0.4959, 0.7161, 0.9065], ["O", 0.0249, 0.507, 0.9615], ["Sr", 0.4541, 0.7058, 0.8042], ["Sn", 0.3041, 0.9795, 0.9417], ["Sn", 0.3363, 0.846, 0.6291], ["O", 0.2745, 0.3291, 0.6639], ["O", 0.4886, 0.9923, 0.9618], ["O", 0.0208, 0.1658, 0.7155], ["O", 0.6606, 0.8386, 0.9621], ["O", 0.4289, 0.9398, 0.8085], ["O", 0.8534, 0.343, 0.7374], ["Sn", 0.6593, 0.1695, 0.9366], ["O", 0.019, 0.594, 0.8411], ["O", 0.5086, 0.1271, 0.7583], ["Sr", 0.8265, 0.9203, 0.698], ["O", 0.0366, 0.6518, 0.9096], ["Sr", 0.0029, 0.8164, 0.8852], ["Sr", 0.0648, 0.9669, 0.6291], ["Sr", 0.6822, 0.0535, 0.7476], ["O", 0.6879, 0.5551, 0.9083], ["O", 0.6553, 0.9984, 0.9192], ["O", 0.6357, 0.4852, 0.7496], ["O", 0.6649, 0.3232, 0.6151]]}, "structure_after_r2scan": {"lattice_angstrom": [[9.567, 5.524, 0.0], [-9.567, 5.524, 0.0], [0.0, 0.0, 48.875]], "sites_fractional": [["Ga", 0.0015, 0.5025, 0.5754], ["Ga", 0.1678, 0.836, 0.5742], ["Ga", 0.0002, 0.0181, 0.5699], ["Ga", 0.1517, 0.3174, 0.5717], ["Ga", 0.3287, 0.6638, 0.5762], ["Ga", 0.3328, 0.1641, 0.5742], ["Ga", 0.4973, 0.4967, 0.5745], ["Ga", 0.6638, 0.8356, 0.5739], ["Ga", 0.5021, 0.0002, 0.5732], ["Ga", 0.6681, 0.3333, 0.5785], ["Ga", 0.8336, 0.671, 0.5751], ["Ga", 0.8503, 0.1713, 0.5728], ["N", 0.1667, 0.6692, 0.5612], ["N", 0.3351, 0.9999, 0.5604], ["N", 0.1724, 0.168, 0.5577], ["N", 0.3256, 0.4934, 0.5632], ["N", 0.4959, 0.8285, 0.561], ["N", 0.5022, 0.3326, 0.5619], ["N", 0.6643, 0.667, 0.5616], ["N", 0.8266, 0.9975, 0.559], ["N", 0.6756, 0.1692, 0.563], ["N", 0.8328, 0.5034, 0.5626], ["N", 0.0005, 0.8428, 0.5627], ["N", 0.001, 0.3401, 0.5587], ["Ga", 0.1667, 0.6665, 0.5216], ["Ga", 0.3333, 0.0, 0.521], ["Ga", 0.1687, 0.1675, 0.5191], ["Ga", 0.3324, 0.4997, 0.5218], ["Ga", 0.499, 0.8323, 0.5213], ["Ga", 0.5008, 0.3331, 0.5219], ["Ga", 0.6666, 0.6667, 0.5214], ["Ga", 0.8313, 0.9994, 0.5196], ["Ga", 0.6682, 0.1681, 0.522], ["Ga", 0.8328, 0.4997, 0.5223], ["Ga", 0.0003, 0.8339, 0.5214], ["Ga", 1.0, 0.3349, 0.5198], ["N", 0.0, 0.5, 0.5078], ["N", 0.1667, 0.8333, 0.5078], ["N", 0.0, 0.0, 0.5078], ["N", 0.1667, 0.3333, 0.5078], ["N", 0.3333, 0.6667, 0.5078], ["N", 0.3333, 0.1667, 0.5078], ["N", 0.5, 0.5, 0.5078], ["N", 0.6667, 0.8333, 0.5078], ["N", 0.5, 0.0, 0.5078], ["N", 0.6667, 0.3333, 0.5078], ["N", 0.8333, 0.6667, 0.5078], ["N", 0.8333, 0.1667, 0.5078], ["Ga", 0.0, 0.5, 0.4678], ["Ga", 0.1667, 0.8333, 0.4678], ["Ga", 0.0, 0.0, 0.4678], ["Ga", 0.1667, 0.3333, 0.4678], ["Ga", 0.3333, 0.6667, 0.4678], ["Ga", 0.3333, 0.1667, 0.4678], ["Ga", 0.5, 0.5, 0.4678], ["Ga", 0.6667, 0.8333, 0.4678], ["Ga", 0.5, 0.0, 0.4678], ["Ga", 0.6667, 0.3333, 0.4678], ["Ga", 0.8333, 0.6667, 0.4678], ["Ga", 0.8333, 0.1667, 0.4678], ["N", 0.1667, 0.6667, 0.4547], ["N", 0.3333, 1.0, 0.4547], ["N", 0.1667, 0.1667, 0.4547], ["N", 0.3333, 0.5, 0.4547], ["N", 0.5, 0.8333, 0.4547], ["N", 0.5, 0.3333, 0.4547], ["N", 0.6667, 0.6667, 0.4547], ["N", 0.8333, 1.0, 0.4547], ["N", 0.6667, 0.1667, 0.4547], ["N", 0.8333, 0.5, 0.4547], ["N", 0.0, 0.8333, 0.4547], ["N", 1.0, 0.3333, 0.4547], ["Ga", 0.1667, 0.6667, 0.4147], ["Ga", 0.3333, 1.0, 0.4147], ["Ga", 0.1667, 0.1667, 0.4147], ["Ga", 0.3333, 0.5, 0.4147], ["Ga", 0.5, 0.8333, 0.4147], ["Ga", 0.5, 0.3333, 0.4147], ["Ga", 0.6667, 0.6667, 0.4147], ["Ga", 0.8333, 1.0, 0.4147], ["Ga", 0.6667, 0.1667, 0.4147], ["Ga", 0.8333, 0.5, 0.4147], ["Ga", 0.0, 0.8333, 0.4147], ["Ga", 1.0, 0.3333, 0.4147], ["N", 0.0, 0.5, 0.4016], ["N", 0.1667, 0.8333, 0.4016], ["N", 0.0, 0.0, 0.4016], ["N", 0.1667, 0.3333, 0.4016], ["N", 0.3333, 0.6667, 0.4016], ["N", 0.3333, 0.1667, 0.4016], ["N", 0.5, 0.5, 0.4016], ["N", 0.6667, 0.8333, 0.4016], ["N", 0.5, 0.0, 0.4016], ["N", 0.6667, 0.3333, 0.4016], ["N", 0.8333, 0.6667, 0.4016], ["N", 0.8333, 0.1667, 0.4016], ["Ga", 0.0, 0.5, 0.3615], ["Ga", 0.1667, 0.8333, 0.3615], ["Ga", 0.0, 0.0, 0.3615], ["Ga", 0.1667, 0.3333, 0.3615], ["Ga", 0.3333, 0.6667, 0.3615], ["Ga", 0.3333, 0.1667, 0.3615], ["Ga", 0.5, 0.5, 0.3615], ["Ga", 0.6667, 0.8333, 0.3615], ["Ga", 0.5, 0.0, 0.3615], ["Ga", 0.6667, 0.3333, 0.3615], ["Ga", 0.8333, 0.6667, 0.3615], ["Ga", 0.8333, 0.1667, 0.3615], ["N", 0.1667, 0.6667, 0.3484], ["N", 0.3333, 1.0, 0.3484], ["N", 0.1667, 0.1667, 0.3484], ["N", 0.3333, 0.5, 0.3484], ["N", 0.5, 0.8333, 0.3484], ["N", 0.5, 0.3333, 0.3484], ["N", 0.6667, 0.6667, 0.3484], ["N", 0.8333, 1.0, 0.3484], ["N", 0.6667, 0.1667, 0.3484], ["N", 0.8333, 0.5, 0.3484], ["N", 0.0, 0.8333, 0.3484], ["N", 1.0, 0.3333, 0.3484], ["H", 0.3333, 1.0, 0.3275], ["H", 0.1667, 0.1667, 0.3275], ["H", 0.3333, 0.5, 0.3275], ["H", 0.5, 0.8333, 0.3275], ["H", 0.6667, 0.6667, 0.3275], ["H", 0.6667, 0.1667, 0.3275], ["H", 0.8333, 0.5, 0.3275], ["H", 0.0, 0.8333, 0.3275], ["H", 1.0, 0.3333, 0.3275], ["Ga", 0.0085, 0.4977, 0.9981], ["Ga", 0.1603, 0.8243, 0.0001], ["Ga", 0.997, 0.9963, 0.0005], ["Ga", 0.1749, 0.3306, 0.9974], ["Ga", 0.3324, 0.6615, 0.9996], ["Ga", 0.3282, 0.1609, 0.0002], ["Ga", 0.5195, 0.5068, 0.0018], ["Ga", 0.667, 0.8361, 0.0015], ["Ga", 0.4975, 0.9971, 0.001], ["Ga", 0.6617, 0.3272, 0.9981], ["Ga", 0.8102, 0.6517, 0.0005], ["Ga", 0.8317, 0.1651, 0.9989], ["N", 0.168, 0.6622, 0.0134], ["N", 0.329, 0.9944, 0.0131], ["N", 0.164, 0.1619, 0.0134], ["N", 0.3411, 0.4985, 0.0118], ["N", 0.4969, 0.8305, 0.013], ["N", 0.4973, 0.3279, 0.0129], ["N", 0.6668, 0.6767, 0.017], ["N", 0.8335, 0.0014, 0.0134], ["N", 0.665, 0.1638, 0.013], ["N", 0.8351, 0.4944, 0.011], ["N", 0.9895, 0.8227, 0.0115], ["N", 0.0046, 0.3296, 0.0113], ["Ga", 0.1667, 0.6658, 0.053], ["Ga", 0.3328, 0.9994, 0.053], ["Ga", 0.1664, 0.1667, 0.0529], ["Ga", 0.3342, 0.4995, 0.0524], ["Ga", 0.4993, 0.8326, 0.0531], ["Ga", 0.4996, 0.332, 0.0529], ["Ga", 0.6669, 0.6683, 0.0552], ["Ga", 0.8335, 0.0006, 0.0531], ["Ga", 0.6669, 0.1667, 0.0528], ["Ga", 0.8341, 0.4988, 0.0521], ["Ga", 0.9981, 0.8317, 0.0524], ["Ga", 0.001, 0.3326, 0.0519], ["N", 0.0, 0.5, 0.0662], ["N", 0.1667, 0.8333, 0.0662], ["N", 0.0, 0.0, 0.0662], ["N", 0.1667, 0.3333, 0.0662], ["N", 0.3333, 0.6667, 0.0662], ["N", 0.3333, 0.1667, 0.0662], ["N", 0.5, 0.5, 0.0662], ["N", 0.6667, 0.8333, 0.0662], ["N", 0.5, 0.0, 0.0662], ["N", 0.6667, 0.3333, 0.0662], ["N", 0.8333, 0.6667, 0.0662], ["N", 0.8333, 0.1667, 0.0662], ["Ga", 0.0, 0.5, 0.1063], ["Ga", 0.1667, 0.8333, 0.1063], ["Ga", 0.0, 0.0, 0.1063], ["Ga", 0.1667, 0.3333, 0.1063], ["Ga", 0.3333, 0.6667, 0.1063], ["Ga", 0.3333, 0.1667, 0.1063], ["Ga", 0.5, 0.5, 0.1063], ["Ga", 0.6667, 0.8333, 0.1063], ["Ga", 0.5, 0.0, 0.1063], ["Ga", 0.6667, 0.3333, 0.1063], ["Ga", 0.8333, 0.6667, 0.1063], ["Ga", 0.8333, 0.1667, 0.1063], ["N", 0.1667, 0.6667, 0.1194], ["N", 0.3333, 1.0, 0.1194], ["N", 0.1667, 0.1667, 0.1194], ["N", 0.3333, 0.5, 0.1194], ["N", 0.5, 0.8333, 0.1194], ["N", 0.5, 0.3333, 0.1194], ["N", 0.6667, 0.6667, 0.1194], ["N", 0.8333, 1.0, 0.1194], ["N", 0.6667, 0.1667, 0.1194], ["N", 0.8333, 0.5, 0.1194], ["N", 0.0, 0.8333, 0.1194], ["N", 1.0, 0.3333, 0.1194], ["Ga", 0.1667, 0.6667, 0.1594], ["Ga", 0.3333, 1.0, 0.1594], ["Ga", 0.1667, 0.1667, 0.1594], ["Ga", 0.3333, 0.5, 0.1594], ["Ga", 0.5, 0.8333, 0.1594], ["Ga", 0.5, 0.3333, 0.1594], ["Ga", 0.6667, 0.6667, 0.1594], ["Ga", 0.8333, 1.0, 0.1594], ["Ga", 0.6667, 0.1667, 0.1594], ["Ga", 0.8333, 0.5, 0.1594], ["Ga", 0.0, 0.8333, 0.1594], ["Ga", 1.0, 0.3333, 0.1594], ["N", 0.0, 0.5, 0.1725], ["N", 0.1667, 0.8333, 0.1725], ["N", 0.0, 0.0, 0.1725], ["N", 0.1667, 0.3333, 0.1725], ["N", 0.3333, 0.6667, 0.1725], ["N", 0.3333, 0.1667, 0.1725], ["N", 0.5, 0.5, 0.1725], ["N", 0.6667, 0.8333, 0.1725], ["N", 0.5, 0.0, 0.1725], ["N", 0.6667, 0.3333, 0.1725], ["N", 0.8333, 0.6667, 0.1725], ["N", 0.8333, 0.1667, 0.1725], ["Ga", 0.0, 0.5, 0.2126], ["Ga", 0.1667, 0.8333, 0.2126], ["Ga", 0.0, 0.0, 0.2126], ["Ga", 0.1667, 0.3333, 0.2126], ["Ga", 0.3333, 0.6667, 0.2126], ["Ga", 0.3333, 0.1667, 0.2126], ["Ga", 0.5, 0.5, 0.2126], ["Ga", 0.6667, 0.8333, 0.2126], ["Ga", 0.5, 0.0, 0.2126], ["Ga", 0.6667, 0.3333, 0.2126], ["Ga", 0.8333, 0.6667, 0.2126], ["Ga", 0.8333, 0.1667, 0.2126], ["N", 0.1667, 0.6667, 0.2257], ["N", 0.3333, 1.0, 0.2257], ["N", 0.1667, 0.1667, 0.2257], ["N", 0.3333, 0.5, 0.2257], ["N", 0.5, 0.8333, 0.2257], ["N", 0.5, 0.3333, 0.2257], ["N", 0.6667, 0.6667, 0.2257], ["N", 0.8333, 1.0, 0.2257], ["N", 0.6667, 0.1667, 0.2257], ["N", 0.8333, 0.5, 0.2257], ["N", 0.0, 0.8333, 0.2257], ["N", 1.0, 0.3333, 0.2257], ["H", 0.3333, 1.0, 0.2465], ["H", 0.1667, 0.1667, 0.2465], ["H", 0.3333, 0.5, 0.2465], ["H", 0.5, 0.8333, 0.2465], ["H", 0.6667, 0.6667, 0.2465], ["H", 0.6667, 0.1667, 0.2465], ["H", 0.8333, 0.5, 0.2465], ["H", 0.0, 0.8333, 0.2465], ["H", 1.0, 0.3333, 0.2465], ["O", 0.8794, 0.3041, 0.6629], ["O", 0.8335, 0.6902, 0.6133], ["Sr", 0.059, 0.3085, 0.7499], ["Sn", 0.95, 0.1864, 0.8101], ["O", 0.2401, 0.9647, 0.8656], ["Sr", 0.3977, 0.3269, 0.7804], ["O", 0.3273, 0.8081, 0.9203], ["O", 0.5609, 0.5205, 0.8149], ["Sn", 0.4985, 0.8144, 0.9398], ["O", 0.1298, 0.1877, 0.7892], ["O", 0.771, 0.2076, 0.8305], ["O", 0.9888, 0.1427, 0.9168], ["Sn", 0.1742, 0.5193, 0.8151], ["O", 0.8, 0.1395, 0.9615], ["Sn", 0.7826, 0.3064, 0.6977], ["O", 0.3259, 0.5092, 0.7803], ["Sn", 0.5381, 0.3847, 0.8453], ["O", 0.6431, 0.2974, 0.9608], ["Sr", 0.4936, 0.4433, 0.9349], ["O", 0.5916, 0.2836, 0.6797], ["Sr", 0.0407, 0.631, 0.7292], ["O", 0.5495, 0.9527, 0.8589], ["O", 0.1021, 0.3546, 0.8443], ["O", 0.8786, 0.7572, 0.7363], ["O", 0.0069, 0.1716, 0.5987], ["O", 0.3025, 0.1308, 0.9626], ["O", 0.8117, 0.8695, 0.906], ["Sn", 0.3483, 0.9144, 0.7733], ["O", 0.7409, 0.7756, 0.7927], ["O", 0.6621, 0.5494, 0.9731], ["O", 0.2106, 0.5095, 0.8978], ["O", 0.6649, 0.093, 0.6986], ["Sr", 0.4493, 0.3048, 0.6408], ["O", 0.785, 0.2982, 0.9092], ["Sr", 0.7436, 0.3284, 0.7808], ["Sn", 0.3844, 0.6302, 0.7475], ["Sn", 0.1721, 0.6, 0.9307], ["O", 0.3387, 0.5949, 0.8415], ["O", 0.3378, 0.6565, 0.9611], ["O", 0.9303, 0.0499, 0.8371], ["Sn", 0.6614, 0.6838, 0.6281], ["O", 0.1738, 0.0019, 0.9171], ["Sr", 0.7902, 0.0425, 0.8731], ["O", 0.4918, 0.9883, 0.6102], ["O", 0.531, 0.2227, 0.8675], ["O", 0.3775, 0.9253, 0.6643], ["Sn", 0.7271, 0.6506, 0.7626], ["Sn", 0.3419, 0.1369, 0.887], ["O", 0.224, 0.3327, 0.9612], ["Sn", 0.5584, 0.1023, 0.8352], ["Sr", 0.088, 0.3607, 0.6395], ["Sr", 0.0749, 0.9885, 0.7555], ["O", 0.0398, 0.9518, 0.6774], ["O", 0.6977, 0.7673, 0.8531], ["Sn", 0.2787, 0.4243, 0.8692], ["Sn", 0.8295, 0.9944, 0.9388], ["O", 0.9689, 0.7934, 0.836], ["O", 0.0047, 0.3825, 0.7948], ["Sn", 0.6497, 0.6863, 0.8905], ["Sr", 0.6219, 0.4863, 0.705], ["O", 0.8655, 0.6118, 0.7913], ["Sn", 0.1374, 0.1398, 0.6948], ["Sr", 0.9012, 0.4245, 0.8682], ["O", 0.3171, 0.2698, 0.8523], ["Sr", 0.6373, 0.1169, 0.6482], ["Sr", 0.8367, 0.5075, 0.9382], ["Sn", 0.0591, 0.7239, 0.8086], ["O", 0.8503, 0.1108, 0.7757], ["O", 0.4571, 0.1104, 0.918], ["O", 0.669, 0.6606, 0.667], ["Sr", 0.3089, 0.7795, 0.869], ["O", 0.5778, 0.6661, 0.7356], ["O", 0.4652, 0.8194, 0.7627], ["O", 0.0044, 0.4746, 0.6113], ["O", 0.296, 0.2736, 0.9066], ["Sr", 0.4117, 0.0543, 0.7091], ["O", 0.1575, 0.8071, 0.9628], ["Sn", 0.765, 0.6722, 0.8258], ["O", 0.4898, 0.4967, 0.8755], ["O", 0.8533, 0.5165, 0.6938], ["O", 0.1767, 0.9176, 0.7933], ["O", 0.2181, 0.546, 0.7251], ["O", 0.327, 0.6684, 0.6145], ["O", 0.2902, 0.1505, 0.6098], ["O", 0.1902, 0.6765, 0.7874], ["O", 0.7482, 0.5139, 0.8501], ["O", 0.99, 0.0083, 0.9626], ["O", 0.2781, 0.1797, 0.7233], ["O", 0.527, 0.2472, 0.8142], ["Sr", 0.1422, 0.054, 0.8289], ["O", 0.162, 0.8301, 0.6124], ["Sn", 0.1539, 0.1612, 0.9376], ["Sr", 0.855, 0.5045, 0.6419], ["O", 0.5053, 0.5118, 0.6126], ["O", 0.2282, 0.8708, 0.7397], ["O", 0.6867, 0.8562, 0.6119], ["O", 0.5014, 0.6722, 0.9156], ["O", 0.0322, 0.4991, 0.9605], ["Sr", 0.5273, 0.7648, 0.8132], ["Sn", 0.3027, 0.9659, 0.9422], ["Sn", 0.3288, 0.836, 0.6292], ["O", 0.2131, 0.2533, 0.6618], ["O", 0.4846, 0.98, 0.9622], ["O", 0.9771, 0.0977, 0.7191], ["O", 0.6666, 0.8397, 0.9631], ["O", 0.4349, 0.9368, 0.8108], ["O", 0.859, 0.3373, 0.7357], ["Sn", 0.6545, 0.1623, 0.9352], ["O", 0.0903, 0.6173, 0.8385], ["O", 0.5073, 0.0957, 0.7577], ["Sr", 0.8148, 0.8566, 0.699], ["O", 0.0402, 0.6268, 0.9068], ["Sr", 0.994, 0.8057, 0.8887], ["Sr", 0.0812, 0.9861, 0.6306], ["Sr", 0.6794, 0.0234, 0.7443], ["O", 0.7247, 0.5835, 0.9093], ["O", 0.6509, 0.9872, 0.9196], ["O", 0.6282, 0.4497, 0.755], ["O", 0.6566, 0.3234, 0.6156]]}, "definitions": "The barrier for holes is the channel's valence edge less the insulator's, and that for electrons is the insulator's conduction edge less the channel's. By our own rule, the glass's valence edge passes over one filled level for every 20 anions, which in oxides usually puts it 0.2 to 0.7 eV under the highest, and with nitrogen can put it further. Its conduction edge passes over up to as many empty levels that are spread over fewer than ten atoms.", "run_times": ["r²SCAN and HSE06 on the channel's crystal (4 atoms): 11 s on 16 vCPUs (Intel Xeon).", "melt, quench and vibrations of the glass with PET-MAD, 6 runs (105 atoms): 1,059 to 1,743 s each on 4 vCPUs (AMD EPYC, Intel Xeon).", "r²SCAN relaxation of the glass in the DFT code, 6 runs (105 atoms): 160 to 940 s each on 16 vCPUs (AMD EPYC, Intel Xeon).", "levels of the glass in the DFT code, once with HSE06 and twice with dielectric-dependent PBE0, 6 runs (105 atoms): 333 to 503 s each on 16 vCPUs (AMD EPYC).", "melt and quench of the insulator on the channel with PET-MAD, 10 runs (287 atoms): 869 to 1,868 s each on 16 vCPUs (AMD EPYC, Intel Xeon).", "r²SCAN relaxation of the stack in the DFT code, 10 runs (377 atoms): 442 to 875 s each on 16 vCPUs (AMD EPYC, Intel Xeon)."]}